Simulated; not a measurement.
{"property": "core-level binding energies and their shifts (XPS)", "surface": "amorphous InGaZnO₄ with 6.9 OH per nm²", "species": "CO (carbon monoxide), adsorbed whole. Its C is bonded to 1 Ga and 1 O of the surface. Within the slab 1 Ga–O bond opened.", "structure_from": "r²SCAN+rVV10 in our DFT code relaxed it, after a search with a learned potential. It's the lowest structure found in which the adsorbate stays whole, but the search also met a lower product of a reaction. In that functional it lies at -0.48 eV from the clean slab and the free adsorbate.", "series": ["Core levels after adsorption of light diatomic gases on amorphous InGaZnO₄ with 6.9 OH per nm², changing the molecule", "Core levels after adsorption of CO on hydroxylated amorphous oxides, changing the oxide"], "slab": "The slab was cut from a glass that the learned potential PET-MAD-S 1.6 quenched from the melt, and that r²SCAN+rVV10 relaxed to zero stress. Its lower part is held, and carries three split water molecules. That potential placed the water, and annealed the slab, and r²SCAN+rVV10 then chose among several forms. Here its cell has 56 O, 12 Zn, 12 In, 12 Ga, 14 H and C in all, on 1.16 nm², which makes 0.86 of the added species per nm². This is one patch of 1.2 nm² of one glass, whose sites differ from each other and from other patches'. The clean face is metastable, as a rearranged form of a slab of 105 atoms lies about 0.4 eV lower in r²SCAN+rVV10.", "definition": "A binding energy is the energy that takes one electron out of that atom's core shell, with the other electrons relaxed and the nuclei held, as in the main line of an X-ray photoelectron spectrum (XPS). It counts from the clean face's vacuum level, with the substrate's own lines held where they are on the clean face, as spectra are aligned in practice. A measured spectrum counts from the sample's Fermi level, and so lies several eV lower, so it's the distances between the lines here, the substrate's included, that compare with one. A shift is this line less the other, so that a positive one is a higher binding energy. Its initial-state part is the change in the depth of the shell's Kohn–Sham level without a hole, and its final-state part is the rest, which is negative where the hole is better screened. Satellites, multiplets and vibrations are left out.", "method": "Plane-wave PAW DFT in VASP 6.6.1, in r²SCAN, HSE06 and PBEsol, all on that one structure, with a cutoff of 450 eV, real-space projectors, Gaussian smearing of 0.05 eV, the Γ point, and the Coulomb kernel cut off across the vacuum. The PAW files are O, Zn, In_d, Ga_d, H and C. Each energy is the difference of two self-consistent total energies, with and without the hole (ΔSCF). The hole is spherical and has no spin, and the rest of the core is frozen. The runs have no spin. The electron leaves the slab. Our own classical correction turns the thin slab, with a hole in every cell, into a thick solid with one hole. It treats the hole as a charge in a layered dielectric (after Komsa and Pasquarello, Phys. Rev. Lett. 110, 095505, 2013), whose permittivity is the slab's own answer to a field in r²SCAN. With a hole the bands' fillings are held, with few or no empty bands, so VASP's warnings of too few bands and of their order are expected. The energy is minimised until a step gains under 3 meV, or for at most 16 steps (twice, if those still gain over 30), in PBEsol from the ground state's orbitals, and then in each other functional from the last one's. That aims at the state which grows out of the ground state, though where the hole pulls an empty level down, electrons can drift into it. Charges are Bader's, from critic2, and count the hole's own. They're only a rough guide to a shift, since a hole makes its atom's basin swell, and the border between two atoms of one element moves easily. So a species' gain of Bader electrons overstates what the hole draws from the slab, most of all where its atom is bonded to the surface. A bond here is a distance within about 0.4 Å of the sum of two covalent radii.", "scale": "The calculation gives only differences, so each functional is made to match one measured line of each element, which no shift depends on: C 1s at 290.84 eV in CH4 gas (as given by Wang and Chong, 2025); O 1s at 539.9 eV in H2O gas (as given by Ozaki et al., 2016); Ga 2p3/2 at 1116.4 eV from the Fermi level in gallium (as given by the X-Ray Data Booklet), with HSE06 made to match r²SCAN on GaMe3 gas instead; In 3d5/2 at 443.9 eV from the Fermi level in indium (as given by the X-Ray Data Booklet), with HSE06 made to match r²SCAN on InMe3 gas instead; Zn 2p3/2 at 1021.8 eV from the Fermi level in zinc (as given by the X-Ray Data Booklet), with HSE06 made to match r²SCAN on ZnMe2 gas instead. ", "known_errors": "Our lab check was on OH, water and small molecules on oxides, half of them on TiO₂. r²SCAN missed 14 measured shifts between two lines of one element in one sample by 0.30 eV on average, or 11% of their mean size (HSE06 by 0.31 eV and PBEsol by 0.29 eV), and by 1.1 at most, and had the right sign in 14 of the 14 of 0.2 eV or more. It missed 4 distances between lines of unlike elements by 0.34 eV on average, or 0.16% (HSE06 by 0.26 eV and PBEsol by 0.53 eV), and by 0.5 at most. That met our own marks. It had no case like this one, with such a species on this sort of substrate, so these values' errors may be larger. The scale of Ga, In and Zn is set in a metallic crystal, and carries over to other materials less well. On such scales r²SCAN's binding energies of gases were off from measurements by -0.1 to +0.1 eV for Sn, -1.2 to -0.3 eV for Ti, -1.1 to -0.3 eV for Cr, +0.3 to +0.4 eV for Fe and +0.2 to +0.9 eV for Co (at most 0.3%), and no other element was tested. A distance between such a line and another element's has that error too, and shifts between like compounds should be surer. On the molecules by which we chose the PAW files, r²SCAN's shifts differed on average from those of all-electron PySCF, whose whole core relaxes, by 0.05 eV for C (1%; 10 molecules; 0.03 eV in the final-state part alone), 0.03 eV for O (2%; 8 molecules; 0.05 eV in the final-state part alone), 0.04 eV for Ga (2%; 4 molecules; 0.29 eV in the final-state part alone), 0.04 eV for In (2%; 3 molecules; 0.08 eV in the final-state part alone) and 0.14 eV for Zn (6%; 3 molecules; 0.29 eV in the final-state part alone). In tests on a few insulators and semiconductors, a line moved by 0.03 eV on average and 0.16 at most with the holes twice as far apart, at the same coverage (21 holes, in PBEsol); by 0.03 eV on average and 0.10 at most with a thicker slab (9 holes, in PBEsol); by 0.01 eV on average and 0.08 at most with a finer k-mesh (15 holes, in PBEsol); by 0.03 eV on average and 0.13 at most with a cutoff of 600 eV and exact projectors (9 holes, in r²SCAN). Between our thin slabs of one compound, the distance of the substrate's own lines from each other varies by up to about 0.4 eV (0.7 in SrTiO₃). No shift of a surface species from a free molecule was checked against measurements, and such a one also has the error of the face's vacuum level. The lines are for this coverage, and include the field of the species in the other cells. In three PBEsol tests outside metals, a quarter of the coverage moved a line by 0.14 to 0.37 eV, or 14 to 27% of the species' change to the vacuum level. A line also depends on its structure: bonds 0.02 Å shorter moved one molecule's Hf 4f by 0.22 eV.", "substrate": {"about": "Its own lines are of a hole on one atom near the clean slab's middle, which is only 5 Å under its outermost atoms, moved by their initial-state shifts to the mean of that element's atoms there.", "binding_energy_eV": {"In 3d5/2": {"r²SCAN": 448.97, "HSE06": 449.05, "PBEsol": 448.82}, "Ga 2p3/2": {"r²SCAN": 1121.72, "HSE06": 1121.84, "PBEsol": 1121.49}, "Zn 2p3/2": {"r²SCAN": 1025.85, "HSE06": 1025.97, "PBEsol": 1025.75}, "O 1s": {"r²SCAN": 534.55, "HSE06": 534.54, "PBEsol": 534.64}}, "standard_deviation_of_those_atoms'_levels_in_r²SCAN_eV": {"In": 0.35, "Ga": 0.36, "Zn": 0.21, "O": 0.43}, "electronic_permittivity_in_the_slab's_middle_in_r²SCAN": 4.0, "change_of_the_vacuum_level_from_the_clean_face's_in_r²SCAN_eV": 0.35}, "lines": [{"line": "C 1s", "atom": "C1", "which_is": "C in CO, bonded to O, and to O and Ga of the surface", "atoms_like_it_with_itself": 1, "bond_lengths_ang": {"O": [1.2], "surface O": [1.36], "surface Ga": [2.0]}, "height_over_the_clean_face's_outermost_heavy_atom_ang": -1.4, "doubt": "Its energy was slow to settle, probably as electrons drifted into a level that the hole pulls down. So every functional's value may include some or all of that transfer, and a measured line may be split, or lie higher. ", "binding_energy_eV": {"r²SCAN": 292.31, "HSE06": 292.57, "PBEsol": 292.25}, "shifts": [{"from": "free CO's C bonded to O", "eV": {"r²SCAN": -4.03, "HSE06": -3.94, "PBEsol": -4.14}, "initial-state_part_in_r²SCAN_eV": 0.17, "final-state_part_in_r²SCAN_eV": -4.2}], "in_r²SCAN": {"bader_charge_without_and_with_the_hole_e": [1.32, 0.48], "species'_gain_of_bader_electrons_with_the_hole": 1.06, "correction_for_the_hole's_images_already_included_eV": 2.57}}, {"line": "O 1s", "atom": "O2", "which_is": "O in CO, bonded to C", "atoms_like_it_with_itself": 1, "bond_lengths_ang": {"C": [1.2]}, "height_over_the_clean_face's_outermost_heavy_atom_ang": -0.4, "binding_energy_eV": {"r²SCAN": 536.29, "HSE06": 536.3, "PBEsol": 536.34}, "shifts": [{"from": "the substrate's own line", "eV": {"r²SCAN": 1.75, "HSE06": 1.76, "PBEsol": 1.7}, "initial-state_part_in_r²SCAN_eV": 0.66, "final-state_part_in_r²SCAN_eV": 1.09}, {"from": "free CO's O bonded to C", "eV": {"r²SCAN": -6.36, "HSE06": -6.31, "PBEsol": -6.4}, "initial-state_part_in_r²SCAN_eV": -2.98, "final-state_part_in_r²SCAN_eV": -3.38}], "in_r²SCAN": {"bader_charge_without_and_with_the_hole_e": [-1.19, -0.69], "species'_gain_of_bader_electrons_with_the_hole": 0.5, "correction_for_the_hole's_images_already_included_eV": 2.63}}, {"line": "Ga 2p3/2", "atom": "Ga3", "which_is": "surface Ga bonded to 3 O, and to C of the species", "atoms_like_it_with_itself": 1, "bond_lengths_ang": {"O": [1.82, 1.87, 1.91], "species C": [2.0]}, "height_over_the_clean_face's_outermost_heavy_atom_ang": -2.2, "binding_energy_eV": {"r²SCAN": 1122.03, "HSE06": 1122.14, "PBEsol": 1121.82}, "shifts": [{"from": "the substrate's own line", "eV": {"r²SCAN": 0.31, "HSE06": 0.3, "PBEsol": 0.33}, "initial-state_part_in_r²SCAN_eV": 0.42, "final-state_part_in_r²SCAN_eV": -0.11}], "in_r²SCAN": {"bader_charge_without_and_with_the_hole_e": [1.69, 2.02], "correction_for_the_hole's_images_already_included_eV": 2.53}}, {"line": "O 1s", "atom": "O4", "which_is": "surface O bonded to Ga and In, and to C of the species", "atoms_like_it_with_itself": 1, "bond_lengths_ang": {"Ga": [1.91], "In": [2.29], "species C": [1.36]}, "height_over_the_clean_face's_outermost_heavy_atom_ang": -2.6, "binding_energy_eV": {"r²SCAN": 536.65, "HSE06": 536.64, "PBEsol": 536.71}, "shifts": [{"from": "the substrate's own line", "eV": {"r²SCAN": 2.1, "HSE06": 2.1, "PBEsol": 2.07}, "initial-state_part_in_r²SCAN_eV": 1.43, "final-state_part_in_r²SCAN_eV": 0.67}], "in_r²SCAN": {"bader_charge_without_and_with_the_hole_e": [-1.26, -0.76], "correction_for_the_hole's_images_already_included_eV": 2.52}}], "agreement_of_the_functionals": {"shifts_whose_sign_they_agree_on": 5, "shifts_whose_sign_they_disagree_on": 0, "their_mean_span": "0.08 eV, or 3% of the shifts' mean size"}, "clean_face's_top_atoms'_binding_energies_in_r²SCAN_eV": ["O bonded to H, Ga and In, 2.7 Å deep: 535.99", "O bonded to H, Ga and In, 0.3 Å deep: 537.20", "Ga bonded to 4 O, 2.0 Å deep: 1121.90", "Ga bonded to 4 O, 2.5 Å deep: 1122.23", "O bonded to H and Ga, 0.0 Å deep: 536.09", "O bonded to H and Ga, 0.4 Å deep: 536.46", "O bonded to H and 2 Zn, 1.8 Å deep: 536.45", "O bonded to H, In and Zn, 0.5 Å deep: 535.83", "Ga bonded to 5 O, 1.8 Å deep: 1122.26"], "structure": {"about": "In Å, with z along the outward normal. The atoms with lines are numbered, and the rest of the species and the slab's nearest atoms follow.", "cell_ang": [[10.829, 0.0, 0.0], [0.318, 10.751, 0.0], [0.0, 0.0, 23.0]], "atoms": ["C1 0.00 0.00 0.00", "O2 -0.48 -0.26 1.07", "Ga3 1.79 0.40 -0.79", "O4 -0.74 0.08 -1.13", "O 2.35 2.13 -0.69", "O 3.10 -0.91 -0.53", "O 1.92 0.20 -2.69", "Ga -2.63 0.13 -1.38", "In -0.40 -1.70 -2.53", "H -2.88 -0.13 0.94", "O -2.53 -1.46 -2.28", "O -2.85 1.50 -2.52", "O -0.51 -0.25 -4.12", "In 3.83 -0.89 -2.64", "Zn -1.34 1.53 -3.76", "O 0.52 -2.84 -1.05", "O -3.49 0.14 0.24", "Ga 1.69 1.86 -3.58", "Zn 2.32 -2.67 -0.35", "Ga 4.21 2.45 -0.29", "O 0.30 2.86 1.43", "O 0.18 2.66 -2.88", "O 4.93 1.11 -1.51", "Ga 1.65 3.46 0.44", "H -1.41 -3.46 1.25"]}, "run_times": ["the ground state of a slab in VASP, in PBEsol and then r²SCAN and then HSE06, with its answer to a field (107 atoms): 1,954 s on 16 vCPUs (AMD EPYC).", "a core hole of a slab in VASP, in PBEsol and then r²SCAN and then HSE06, 4 runs (107 atoms): 1,023 to 1,624 s each on 16 vCPUs (AMD EPYC)."]}